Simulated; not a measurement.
{"formula": "Cr2AlB2", "space_group": "Cmmm", "property": "shifts of the vibrations at Γ with pressure", "method": {"name": "harmonic modes at Γ, from force constants by displacements in r²SCAN, in cells with 2% less and more volume, with the shape and atoms relaxed, in the same magnetic order", "program": "The DFT code, with our own scripts for the modes and their slopes", "known_error": "In our only test on a metal, Sb, the slope was nearly twice the measured one, while in 14 insulators without moments, half of 62 measured slopes, all under 10 cm⁻¹ per GPa, were met within 0.4."}, "notes": ["A Grüneisen parameter is −d ln ν/d ln V, and a slope is that times the frequency over the bulk modulus, both at zero pressure and 0 K.", "In our tests on 20 non-magnetic metals in r²SCAN, 1.5 times the k-points along each axis changed the highest line's Grüneisen parameter by 3% or less in 18, and by 10 and 14% in the other two.", "The magnetic order lowers the symmetry, and so splits some lines. Their means are given.", "In our tests, two codes' Grüneisen parameters differed by up to 0.15 for lines above 170 cm⁻¹, and mostly by up to 0.4 for those from 90 to 150, and none under 90 was compared.", "The k-points can move a metal's low modes far: in our tests a denser mesh raised one by half in one metal, and made a large imaginary one real in another.", "The remaining notes are on the crystal's structure and ground state.", "r²SCAN can give a metal moments that are too large, or that the real one lacks, and can choose the wrong order."], "caution": "Some of these results are doubtful; see the notes after them.", "structure": {"cell": {"a": 2.917, "b": 10.998, "c": 2.928}, "sites": [["Cr", "4i", 0, 0.1478, 0], ["Al", "2c", 0.5, 0, 0.5], ["B", "4j", 0, 0.2945, 0.5]], "relaxed_in": "r²SCAN", "starting_structure": "a calculated one from the Materials Project"}, "values": {"highest_mode_slope_cm-1_per_GPa": 4.5, "highest_mode_gruneisen_parameter": 1.05, "least_gruneisen_parameter_of_modes_from_50_cm-1": 1.05, "modes": [{"frequency_cm-1": 274, "symmetry": "B1g", "allowed_in": "Raman", "gruneisen_parameter": 2.25, "slope_cm-1_per_GPa": 3.0, "kinetic_energy_and_motion": "Cr 98%"}, {"frequency_cm-1": 283, "symmetry": "B1u", "allowed_in": "infrared", "gruneisen_parameter": 1.54, "slope_cm-1_per_GPa": 2.1, "kinetic_energy_and_motion": "Al 82%"}, {"frequency_cm-1": 288, "symmetry": "B3u", "allowed_in": "infrared", "gruneisen_parameter": 1.43, "slope_cm-1_per_GPa": 2.0, "kinetic_energy_and_motion": "Al 82%"}, {"frequency_cm-1": 293, "symmetry": "B3g", "allowed_in": "Raman", "gruneisen_parameter": 1.97, "slope_cm-1_per_GPa": 2.8, "kinetic_energy_and_motion": "Cr 99%"}, {"frequency_cm-1": 341, "symmetry": "Ag", "allowed_in": "Raman", "gruneisen_parameter": 1.59, "slope_cm-1_per_GPa": 2.6, "kinetic_energy_and_motion": "Cr 100%"}, {"frequency_cm-1": 392, "symmetry": "B2u", "allowed_in": "infrared", "gruneisen_parameter": 1.8, "slope_cm-1_per_GPa": 3.5, "kinetic_energy_and_motion": "Al 68%, Cr 27%"}, {"frequency_cm-1": 532, "symmetry": "B3u", "allowed_in": "infrared", "gruneisen_parameter": 1.61, "slope_cm-1_per_GPa": 4.2, "kinetic_energy_and_motion": "B 82%, Cr 18%"}, {"frequency_cm-1": 536, "symmetry": "B2u", "allowed_in": "infrared", "gruneisen_parameter": 2.96, "slope_cm-1_per_GPa": 7.8, "kinetic_energy_and_motion": "B 81%"}, {"frequency_cm-1": 577, "symmetry": "B3g", "allowed_in": "Raman", "gruneisen_parameter": 1.21, "slope_cm-1_per_GPa": 3.4, "kinetic_energy_and_motion": "B 99%"}, {"frequency_cm-1": 614, "symmetry": "B1u", "allowed_in": "infrared", "gruneisen_parameter": 1.4, "slope_cm-1_per_GPa": 4.2, "kinetic_energy_and_motion": "B 83%, Cr 17%"}, {"frequency_cm-1": 695, "symmetry": "Ag", "allowed_in": "Raman", "gruneisen_parameter": 1.24, "slope_cm-1_per_GPa": 4.2, "kinetic_energy_and_motion": "B 100%; stretches B–B"}, {"frequency_cm-1": 879, "symmetry": "B1g", "allowed_in": "Raman", "gruneisen_parameter": 1.05, "slope_cm-1_per_GPa": 4.5, "kinetic_energy_and_motion": "B 98%; stretches B–B"}], "bulk_modulus_GPa": 205, "percent_change_of_axes_for_1_percent_of_volume": {"a": 0.29, "b": 0.32, "c": 0.39}}, "ground_state": {"method": "r²SCAN", "program": "dft", "energy_above_hull_meV_per_atom": 0, "magnetic_order": "antiferromagnetic"}, "notes_on_the_results": {"notes": ["If it's really a metal, free electrons largely hide the infrared lines.", "Its harmonic spectrum, by frozen waves, isn't settled, since shifts of the atoms by about 0.003 Å changed the energy or the moments by more than harmonic forces allow. So its stability isn't known, and the same may have spoilt the numbers here."]}, "run_times": {"this_property": ["r²SCAN relaxation in a fixed cell, 7 runs (10 atoms, 1,008 k-points, spin-polarised): from 11 s (1 step) to 24 s (3 steps) on 16 vCPUs (AMD EPYC), summing to 2.3 min.", "r²SCAN finite-difference Γ-point phonons with their ground state, 3 runs (10 atoms, 1,008 k-points, spin-polarised): 21 to 25 min each on 16 vCPUs (AMD EPYC), summing to 69 min.", "Together these used 19 vCPU-hours."]}}